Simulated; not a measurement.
{"formula": "ZnIn2Te4", "space_group": "I-4", "property": "relaxed structure and ground state", "method": {"name": "PBE", "program": "VASP 6.6.1", "in_general": "The crystal is relaxed with density functional theory in VASP, a plane-wave PAW code, using PBE, a GGA functional, with spin. DFT starts from a learned potential's guess (PET-MAD or PET-OMat) where that lies near the starting structure, and from the starting structure too where the guess goes far. A few collinear magnetic orders are tried wherever a moment survives, and the relaxation keeps the starting symmetry unless such an order lowers it. All this is at 0 K, for perfectly ordered crystals, without zero-point energy, spin–orbit coupling, a Hubbard U or long-range dispersion forces. VASP gives the energies, forces and stresses, and our own optimiser moves the atoms and the cell, with the stress corrected for the finite cutoff.", "caveats": ["Spin–orbit coupling, which is left out, may narrow this gap. In our tests on 257 tellurides, pooled over methods from PBE and r²SCAN to hybrids and G₀W₀, it took 0.2 eV off the gap in the median, and up to 0.6."]}, "values": {"volume_Å3_per_atom": 35.19, "density_g_per_cm3": 5.43, "formation_energy_eV_per_atom": -0.378, "band_gap_eV": 0.83, "least_direct_gap_eV": 0.83, "magnetic_order": "none"}, "structure": {"cell": {"a": 6.247, "c": 12.623}, "sites": [["Zn", "2a", 0, 0, 0], ["In", "2b", 0, 0, 0.5], ["In", "2c", 0, 0.5, 0.25], ["Te", "8g", 0.2146, 0.264, 0.8684]], "relaxed_in": "PBE", "starting_structure": "a calculated one from the Materials Project", "before_relaxation": {"space_group": "I-4", "cell": {"a": 6.209, "c": 12.495}, "sites": [["Zn", "2a", 0, 0, 0], ["In", "2b", 0, 0, 0.5], ["In", "2c", 0, 0.5, 0.25], ["Te", "8g", 0.2169, 0.2617, 0.8691]]}}, "notes_on_the_results": {"notes": ["Relaxed ZnIn₂Te₄: space group I-4, 7 atoms in the primitive cell, 35.19 Å³ per atom, 5.43 g/cm³", "Neighbours: Zn has 4 Te at 2.70 Å [ZnTe₄ tetrahedron, angles 104 to 112°]. In1 has 4 Te at 2.85 Å [InTe₄ tetrahedron]. In2 has 4 Te at 2.85 Å [InTe₄ tetrahedron, angles 106 to 117°]. Te has 1 Zn at 2.70 Å and 2 In at 2.85 Å.", "Formation energy: −0.378 eV per atom, from hcp Zn (space group P6_3/mmc), tetragonal In (space group I4/mmm) and trigonal Te (space group P3_121).", "Magnetism: no moments survive from a start with parallel spins.", "Band gap (PBE): 0.83 eV, direct, at Γ. Spin–orbit coupling, which is left out, may narrow this gap. In our tests on 257 tellurides, pooled over methods from PBE and r²SCAN to hybrids and G₀W₀, it took 0.2 eV off the gap in the median, and up to 0.6."]}, "run_times": {"this_calculation": ["VASP, PBE single point, 2 runs (7 atoms): 29 s (3×3×3 k-mesh, spin-polarised, light settings) and 33 s (128 k-points) on 16 vCPUs.", "The learned potential PET-OMat, finite-difference Hessian to precondition DFT's relaxation, 3 runs (7 atoms): 7 to 14 s each on 4 vCPUs, summing to 32 s.", "VASP, PBE relaxation, 3 runs (7 atoms, 3 steps): from 61 s (4×4×4 k-mesh) to 73 s (75 k-points) on 16 vCPUs, summing to 3.2 min.", "VASP, PBE single point with band energies (7 atoms, 75 k-points, bands at 138 k-points): 2.2 min on 16 vCPUs (AMD EPYC).", "Together these used 1.8 vCPU-hours."]}}